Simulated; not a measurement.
{"formula": "SmCuPb", "space_group": "P6_3mc", "property": "electron–phonon coupling and superconductivity", "method": {"name": "Harmonic phonons and their coupling to the electrons by linear response in r²SCAN, without spin–orbit coupling, and then the isotropic Eliashberg equations, with an assumed μ* of 0.13, the conventional value (arXiv:cond-mat/9604124), which we take at the phonons' root mean square energy", "program": "our DFT code", "known_error": "In our tests on 39 superconductors it gave 0.3 to 5.5 times the measured transition temperature, and typically 1.3 times, on 20 its λ was typically 1.5 times the value inferred from experiment, and a few metals that hardly superconduct, or don't, got transitions of up to 12 K, but no crystal in those tests has 4f moments."}, "notes": ["The mesh of phonons stands for a supercell 14 Å wide. The electrons' smearing of 0.4 eV, with which the phonons were calculated, can hide a weak charge-density wave. For the sums over the Fermi surface, the phonons and their coupling were interpolated onto a much denser mesh.", "With an eighth of the points on the mesh for the Fermi surface, λ comes out within 1%. The full mesh's density of states is within 3% of the converged one. The phonons' own mesh wasn't refined. At q = (0.5, 0, 0) and q = (0.5, 0, 0.5) in the reciprocal axes of the cell that is given, where a distortion would double the primitive cell, the phonons are merely interpolated, so an instability there could be missed.", "The 4f moments of Sm, which would break the pairs and could remove any transition, are left out. Spin–orbit coupling is left out, which may matter with Pb.", "A transition temperature of zero means that none was found down to 0.1 K.", "The remaining notes are on the crystal's structure and ground state.", "A real form can lie above another if it is made at high pressure or temperature. DFT can also misrank two forms, as r²SCAN puts rutile above anatase, and hcp Co above bcc.", "Sm is calculated as trivalent, with its 4f electrons held in the core, so their moment and levels are left out. Its PAW file is pslibrary's, regenerated with an added f projector that was set by agreement with VASP.", "The ground state's values with spin–orbit coupling are our DFT code's without it, plus the changes that VASP finds in r²SCAN, since our DFT code can't add it with our PAW files that hold 4f electrons in the core."], "values": {"electron_phonon_coupling_lambda": 0.09, "lambda_by_the_element_that_moves": {"Sm": 0.03, "Cu": 0.02, "Pb": 0.03}, "three_lowest_branches_share_of_lambda_percent": 21, "most_strongly_coupled_share_of_the_zone_that_gives_half_of_lambda_percent": 18, "superconducting_temperature_without_4f_moments_K": 0.0, "superconducting_temperature_at_other_mu_star_without_4f_moments_K": {"0.10": 0, "0.16": 0}, "superconducting_temperature_anisotropic_without_4f_moments_K": 0.0, "sommerfeld_coefficient_with_phonon_enhancement_mJ_per_K2_per_mol_of_formula_units": 1.0, "states_of_both_spins_at_fermi_level_per_eV_per_atom": 0.13, "plasma_energy_eV": 1.8, "root_mean_square_fermi_speed_1e6_m_per_s": 0.48, "coupling_weighted_logarithmic_mean_phonon_energy_meV": 11, "coupling_weighted_root_mean_square_phonon_energy_meV": 12, "lambda_times_mean_square_phonon_energy_meV2": 13, "phonon_energy_below_which_half_of_lambda_lies_meV": 12, "highest_phonon_energy_meV": 20}, "structure": {"cell": {"a": 4.624, "c": 7.539}, "sites": [["Sm", "2a", 0, 0, 0], ["Cu", "2b", "1/3", "2/3", 0.1762], ["Pb", "2b", "1/3", "2/3", 0.7695]], "relaxed_in": "r²SCAN", "starting_structure": "a calculated one from the Materials Project"}, "ground_state": {"method": "r²SCAN", "program": "our DFT code", "energy_above_hull_meV_per_atom": 26, "magnetic_order_without_4f_moments": "none"}, "notes_on_the_results": {"notes": ["The remaining notes are on the crystal's structure and ground state.", "The crystal lies 26 meV per atom above another structure of this formula, one from OQMD in space group F-43m."]}, "run_times": {"this_property": ["Our DFT code, r²SCAN single point, 2 runs (6 atoms): 5 s (75 k-points) and 15 s (847 k-points) on 4 vCPUs (Intel Xeon).", "Our DFT code, r²SCAN relaxation (6 atoms, 320 k-points, 2 steps): 21 s on 4 vCPUs (Intel Xeon).", "Our DFT code, r²SCAN DFPT electron–phonon coupling with its ground state, Boltzmann resistivity and Eliashberg equations (6 atoms, 144 k-points, 18-point q-mesh, 3,888-point fine k- and q-mesh): 27 min on 16 vCPUs (Intel Xeon).", "Together these used 7.2 vCPU-hours."]}}